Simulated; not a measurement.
{"material": "PdPb₂ on Si(111)", "family": "metallic compounds on silicon and germanium", "design": {"semiconductor": "Si", "face": "(111)", "contact": "PdPb2"}, "name": "PdPb₂ on Si(111)", "semiconductor": "Si", "semiconductor_face": "(111)", "contact": "PdPb2", "contact_structure": "relaxed from COD 1524520", "contact_space_group": "I4/mcm", "spin": "none, so any magnetic order is left out", "terminating_element": null, "segregated_element": null, "method": "Periodic cells of alternating semiconductor and contact, each with two interfaces and its own orientation of the contact, which takes the strain. The learned potential PET-MAD chose each cell's endings and arrangement. Our DFT code then relaxed all but the semiconductor's middle in r²SCAN (PAW, 480 eV). A barrier joins r²SCAN's Fermi level to the bulk's HSE06 band edges through the electrostatic potential in that middle, with spin–orbit coupling in the valence edge. It and the interface energy are means of the cell's two interfaces. The interface energy is against the bulk semiconductor and the strained contact, whose strain energy is the learned potential's, at the chemical potentials given, which are in the middle of any range that is left free, and against the pure element for any added atoms. That with no reservoir has each cell at the potentials that favour it least, of those that the two crystals allow. A relaxation has settled once its forces are under 0.12 eV/Å and the next step promises under 0.03 eV, or once they are under 0.35 eV/Å and two steps have gained under 0.03 eV.", "check_against_measurements": {"summary": "This method failed its comparison with measurements on such contacts. Against published barriers of 12 compound contacts on Si and Ge, half of them sputtered nitrides and most with one reading, it was 0.30 eV off (root mean square). The difference between two contacts was 0.36 eV off, which is worse than the 0.26 eV of predicting none, and had the right sign in only 7 of 18 pairs that differ by 0.2 eV or more. Three of the nitrides, including the worst miss, had an amorphous layer at the interface, which the calculation lacks, but it fails without them too. SiGe and interface energies are unchecked. So these values are this method's, and aren't known to be a real contact's.", "properties": {}}, "notes": ["every interface is clean and at 0 K; the search lets the outer 3 to 4 Å of each crystal mix, which for a reactive metal can take up most or all of the contact, as that may be only 11 Å thick", "the search is short and can miss the lowest arrangement, and the barriers have no image lowering or band bending", "the k-mesh is shifted to leave out the zone's centre, so states at a band's very edge aren't sampled; a negative barrier means that the Fermi level lies in the band, and its size is rough", "VASP supplied the band edges' small steps from the k-mesh to the true extrema, and the spin–orbit shift"], "electron_barrier_eV": 0.64, "hole_barrier_eV": 0.48, "hse06_band_gap_eV": 1.12, "interface_energy_J_per_m2": 0.47, "interface_energy_with_no_reservoir_J_per_m2": 0.71, "values_are": "means over the cells", "cells_without_a_result": 0, "barrier_standard_error_eV": 0.07, "barrier_standard_error_is": "from the 0.14 eV by which such a contact's cells usually scatter", "chemical_potentials_against_the_elements_eV": {"Si": 0.0, "Pd": -0.33, "Pb": -0.17}, "cells": [{"contact_face": "(110)", "contact_strains_percent": [2.0, -2.3], "area_angstrom2": 115.3, "formula": "Pb48Pd36Si126", "electron_barrier_eV": 0.62, "hole_barrier_eV": 0.5, "interface_energy_J_per_m2": 0.39, "depth_of_the_deepest_atom_whose_bonding_differs_from_the_bulks_angstrom": 4.0, "k_mesh": [4, 4, 1], "largest_force_eV_per_angstrom": 0.084, "relaxation_settled": true, "thickest_mixed_layer_angstrom": 0.8, "contact_atoms": 84, "contact_atoms_over_3.6_angstrom_from_the_semiconductors": 56, "structure_from_the_learned_potential": {"lattice_angstrom": [[11.539, 0.0, 0.0], [-5.77, 9.993, 0.0], [0.14, -3.226, 38.48]], "species": ["Pb", "Pb", "Pb", "Pb", "Pb", "Pb", "Pb", "Pb", "Pb", "Pb", "Pb", "Pb", "Pd", "Pd", "Pd", "Pd", "Pd", "Pd", "Si", "Si", "Si", "Si", "Si", "Pd", "Si", "Si", "Si", "Si", "Pd", "Pd", "Pd", "Si", "Si", "Si", "Si", "Si", "Si", "Si", "Si", "Si", "Si", "Si", "Si", "Si", "Si", "Si", "Si", "Si", "Si", "Si", "Si", "Si", "Si", "Si", "Si", "Si", "Si", "Si", "Si", "Si", "Si", "Si", "Si", "Si", "Si", "Si", "Si", "Si", "Si", "Si", "Si", "Si", "Si", "Si", "Si", "Si", "Si", "Si", "Si", "Si", "Si", "Si", "Si", "Si", "Si", "Si", "Si", "Si", "Si", "Si", "Si", "Si", "Si", "Si", "Si", "Si", "Si", "Si", "Si", "Si", "Si", "Si", "Si", "Si", "Si", "Si", "Si", "Si", "Si", "Si", "Si", "Si", "Si", "Si", "Si", "Si", "Si", "Si", "Si", "Si", "Si", "Si", "Si", "Si", "Si", "Si", "Si", "Si", "Si", "Si", "Si", "Si", "Si", "Si", "Si", "Si", "Si", "Si", "Si", "Pd", "Pd", "Pd", "Si", "Si", "Si", "Si", "Si", "Si", "Pd", "Si", "Si", "Si", "Pd", "Pd", "Pd", "Pd", "Pd", "Pd", "Pb", "Pb", "Pb", "Pb", "Pb", "Pb", "Pb", "Pb", "Pb", "Pb", "Pb", "Pb", "Pb", "Pb", "Pb", "Pb", "Pd", "Pd", "Pd", "Pd", "Pd", "Pd", "Pd", "Pd", "Pb", "Pb", "Pb", "Pb", "Pb", "Pb", "Pb", "Pb", "Pb", "Pb", "Pb", "Pb", "Pb", "Pb", "Pb", "Pb", "Pd", "Pd", "Pd", "Pd", "Pd", "Pd", "Pd", "Pd", "Pb", "Pb", "Pb", "Pb"], "cartesian_positions_angstrom": [[4.555, 9.555, -14.599], [1.753, 1.424, -14.498], [-1.14, 6.387, -14.36], [4.671, 6.352, -14.388], [7.459, 1.458, -14.358], [1.734, 4.76, -14.346], [-1.204, 9.671, -14.318], [7.593, 4.652, -14.208], [4.46, 3.158, -12.708], [-0.774, 2.57, -12.617], [-4.274, 8.573, -12.54], [1.464, 8.021, -12.453], [8.984, 0.215, -12.217], [6.232, 5.832, -11.815], [-1.931, 5.195, -11.806], [5.709, 0.695, -11.746], [-1.562, 8.005, -11.529], [2.247, 5.551, -11.213], [4.993, 9.235, -10.884], [4.29, 6.828, -10.707], [3.597, 0.163, -10.665], [-0.022, 6.252, -10.636], [-3.394, 6.608, -10.636], [1.265, 0.896, -10.718], [2.363, 3.087, -10.593], [6.396, 2.838, -10.537], [8.713, 3.446, -10.524], [7.652, 0.706, -10.361], [0.138, 3.836, -10.21], [4.525, 4.328, -10.12], [10.035, 1.438, -9.983], [5.747, 9.988, -8.43], [3.92, 6.656, -8.347], [-0.001, 6.678, -8.296], [-3.782, 6.672, -8.293], [3.793, 0.021, -8.291], [9.585, 3.321, -8.251], [1.894, 3.3, -8.237], [5.779, 3.291, -8.219], [1.859, 9.992, -8.145], [5.806, 7.786, -7.509], [1.955, 7.73, -7.509], [3.821, 4.449, -7.49], [-0.026, 4.468, -7.485], [1.869, 1.084, -7.463], [7.673, 4.457, -7.455], [-1.9, 7.802, -7.466], [9.595, 1.075, -7.442], [5.697, 1.087, -7.422], [7.693, 4.442, -5.104], [5.77, 7.773, -5.104], [9.616, 1.11, -5.104], [0.0, 4.442, -5.104], [-1.923, 7.773, -5.104], [1.923, 1.11, -5.104], [3.846, 4.442, -5.104], [1.923, 7.773, -5.104], [5.77, 1.11, -5.104], [-1.923, 5.552, -4.318], [-3.846, 8.883, -4.318], [0.0, 2.221, -4.318], [1.923, 5.552, -4.318], [0.0, 8.883, -4.318], [3.846, 2.221, -4.318], [5.77, 5.552, -4.318], [3.846, 8.883, -4.318], [7.693, 2.221, -4.318], [-1.923, 5.552, -1.963], [-3.846, 8.883, -1.963], [0.0, 2.221, -1.963], [1.923, 5.552, -1.963], [0.0, 8.883, -1.963], [3.846, 2.221, -1.963], [5.77, 5.552, -1.963], [3.846, 8.883, -1.963], [7.693, 2.221, -1.963], [0.0, 6.662, -1.178], [-1.923, 9.993, -1.178], [1.923, 3.331, -1.178], [3.846, 6.662, -1.178], [1.923, 9.993, -1.178], [5.77, 3.331, -1.178], [-3.846, 6.662, -1.178], [0.0, 0.0, -1.178], [-1.923, 3.331, -1.178], [0.0, 6.662, 1.178], [-1.923, 9.993, 1.178], [1.923, 3.331, 1.178], [3.846, 6.662, 1.178], [1.923, 9.993, 1.178], [5.77, 3.331, 1.178], [-3.846, 6.662, 1.178], [5.77, 9.993, 1.178], [-1.923, 3.331, 1.178], [1.923, 7.773, 1.963], [5.77, 1.11, 1.963], [3.846, 4.442, 1.963], [5.77, 7.773, 1.963], [9.616, 1.11, 1.963], [7.693, 4.442, 1.963], [-1.923, 7.773, 1.963], [1.923, 1.11, 1.963], [0.0, 4.442, 1.963], [1.923, 7.773, 4.318], [5.77, 1.11, 4.318], [3.846, 4.442, 4.318], [5.77, 7.773, 4.318], [9.616, 1.11, 4.318], [7.693, 4.442, 4.318], [-1.923, 7.773, 4.318], [1.923, 1.11, 4.318], [0.0, 4.442, 4.318], [3.846, 8.883, 5.104], [7.693, 2.221, 5.104], [5.77, 5.552, 5.104], [-3.846, 8.883, 5.104], [0.0, 2.221, 5.104], [-1.923, 5.552, 5.104], [0.0, 8.883, 5.104], [3.846, 2.221, 5.104], [1.923, 5.552, 5.104], [-3.87, 8.861, 7.399], [5.711, 5.572, 7.442], [7.698, 2.214, 7.453], [0.023, 2.214, 7.468], [3.842, 2.134, 7.468], [1.922, 5.507, 7.492], [-1.916, 5.577, 7.488], [3.825, 8.887, 7.499], [-0.024, 8.827, 7.52], [5.729, 3.335, 8.222], [-5.742, 9.982, 8.262], [-1.891, 3.355, 8.243], [7.662, 0.011, 8.252], [7.656, 6.664, 8.262], [-1.975, 9.904, 8.291], [1.972, 3.279, 8.298], [3.808, 6.684, 8.34], [0.026, 6.609, 8.386], [7.641, 3.021, 9.961], [5.909, 5.543, 10.008], [5.138, 8.296, 10.35], [0.828, 0.311, 10.474], [-4.185, 7.485, 10.502], [7.726, 0.591, 10.54], [-2.63, 9.791, 10.57], [-1.095, 5.875, 10.692], [-1.462, 3.517, 10.597], [0.805, 7.178, 10.618], [5.387, 3.142, 10.617], [2.271, 3.028, 10.649], [3.273, 6.711, 10.707], [3.823, 4.622, 11.676], [0.316, 2.349, 11.746], [2.684, 8.779, 11.815], [-2.26, 7.59, 11.814], [3.901, 1.763, 11.805], [9.032, 1.892, 12.054], [7.687, 4.918, 12.267], [-0.177, 9.53, 12.302], [1.22, 5.061, 12.556], [5.004, 9.795, 12.805], [4.74, 6.444, 14.196], [1.941, 1.452, 14.235], [4.781, 3.154, 14.273], [-3.917, 8.204, 14.291], [-1.08, 3.16, 14.348], [-1.128, 6.49, 14.376], [7.606, 1.43, 14.484], [1.898, 8.118, 14.523], [4.737, 9.8, 16.021], [7.62, 4.832, 15.822], [-1.027, 9.811, 15.752], [1.894, 4.773, 15.831], [0.44, 2.286, 16.709], [-2.481, 7.319, 16.813], [6.186, 2.332, 16.844], [3.347, 7.23, 16.811], [9.083, 2.31, 16.862], [6.207, 7.302, 16.762], [3.317, 2.321, 16.739], [0.404, 7.286, 16.806], [-1.014, 4.794, 17.62], [-3.866, 9.812, 17.582], [4.763, 4.806, 17.563], [1.813, 9.796, 17.63], [7.64, 3.2, 19.242], [4.752, 8.187, 19.217], [1.856, 3.185, 19.188], [-1.016, 8.184, 19.219], [10.527, 1.418, 19.251], [7.626, 6.397, 19.207], [4.738, 1.407, 19.201], [1.847, 6.39, 19.213], [1.879, 9.813, 20.844], [4.726, 4.767, 20.79], [-3.927, 9.815, 20.832], [-1.002, 4.801, 20.838], [9.068, 2.304, 21.722], [6.187, 7.301, 21.628], [3.312, 2.297, 21.638], [0.43, 7.279, 21.716], [6.209, 2.299, 21.66], [3.276, 7.323, 21.598], [0.429, 2.324, 21.652], [-2.453, 7.275, 21.612], [7.638, 4.78, 22.57], [4.743, 9.815, 22.554], [1.848, 4.787, 22.635], [-1.019, 9.814, 22.461]]}, "structure_relaxed_in_r2scan": {"lattice_angstrom": [[11.539, 0.0, 0.0], [-5.77, 9.993, 0.0], [0.152, -3.306, 38.442]], "species": ["Pb", "Pb", "Pb", "Pb", "Pb", "Pb", "Pb", "Pb", "Pb", "Pb", "Pb", "Pb", "Pd", "Pd", "Pd", "Pd", "Pd", "Pd", "Si", "Si", "Si", "Si", "Si", "Pd", "Si", "Si", "Si", "Si", "Pd", "Pd", "Pd", "Si", "Si", "Si", "Si", "Si", "Si", "Si", "Si", "Si", "Si", "Si", "Si", "Si", "Si", "Si", "Si", "Si", "Si", "Si", "Si", "Si", "Si", "Si", "Si", "Si", "Si", "Si", "Si", "Si", "Si", "Si", "Si", "Si", "Si", "Si", "Si", "Si", "Si", "Si", "Si", "Si", "Si", "Si", "Si", "Si", "Si", "Si", "Si", "Si", "Si", "Si", "Si", "Si", "Si", "Si", "Si", "Si", "Si", "Si", "Si", "Si", "Si", "Si", "Si", "Si", "Si", "Si", "Si", "Si", "Si", "Si", "Si", "Si", "Si", "Si", "Si", "Si", "Si", "Si", "Si", "Si", "Si", "Si", "Si", "Si", "Si", "Si", "Si", "Si", "Si", "Si", "Si", "Si", "Si", "Si", "Si", "Si", "Si", "Si", "Si", "Si", "Si", "Si", "Si", "Si", "Si", "Si", "Si", "Pd", "Pd", "Pd", "Si", "Si", "Si", "Si", "Si", "Si", "Pd", "Si", "Si", "Si", "Pd", "Pd", "Pd", "Pd", "Pd", "Pd", "Pb", "Pb", "Pb", "Pb", "Pb", "Pb", "Pb", "Pb", "Pb", "Pb", "Pb", "Pb", "Pb", "Pb", "Pb", "Pb", "Pd", "Pd", "Pd", "Pd", "Pd", "Pd", "Pd", "Pd", "Pb", "Pb", "Pb", "Pb", "Pb", "Pb", "Pb", "Pb", "Pb", "Pb", "Pb", "Pb", "Pb", "Pb", "Pb", "Pb", "Pd", "Pd", "Pd", "Pd", "Pd", "Pd", "Pd", "Pd", "Pb", "Pb", "Pb", "Pb"], "cartesian_positions_angstrom": [[4.576, 9.654, -14.6], [1.771, 1.468, -14.492], [-1.152, 6.419, -14.35], [4.627, 6.412, -14.405], [7.446, 1.474, -14.35], [1.718, 4.77, -14.362], [-1.217, 9.712, -14.3], [7.544, 4.708, -14.211], [4.512, 3.182, -12.672], [-0.765, 2.593, -12.583], [-4.304, 8.569, -12.511], [1.464, 8.049, -12.405], [8.989, 0.229, -12.196], [6.12, 5.949, -11.853], [-1.882, 5.231, -11.762], [5.669, 0.652, -11.703], [-1.542, 8.01, -11.477], [2.255, 5.58, -11.153], [4.998, 9.277, -10.809], [4.255, 6.902, -10.685], [3.55, 0.161, -10.662], [0.005, 6.27, -10.613], [-3.439, 6.576, -10.647], [1.271, 0.967, -10.867], [2.384, 3.1, -10.611], [6.41, 2.801, -10.55], [8.685, 3.502, -10.544], [7.625, 0.653, -10.35], [0.176, 3.84, -10.198], [4.555, 4.353, -10.075], [9.999, 1.507, -9.96], [5.707, 9.968, -8.418], [3.908, 6.637, -8.313], [-0.016, 6.679, -8.279], [-3.802, 6.663, -8.301], [3.771, 0.011, -8.288], [9.597, 3.311, -8.239], [1.909, 3.302, -8.241], [5.799, 3.271, -8.225], [1.853, 9.956, -8.127], [5.795, 7.77, -7.496], [1.943, 7.707, -7.496], [3.835, 4.426, -7.473], [-0.017, 4.461, -7.482], [1.844, 1.082, -7.478], [7.683, 4.45, -7.458], [-1.921, 7.793, -7.466], [9.581, 1.055, -7.429], [5.688, 1.075, -7.427], [7.693, 4.442, -5.104], [5.77, 7.773, -5.104], [9.616, 1.11, -5.104], [0.0, 4.442, -5.104], [-1.923, 7.773, -5.104], [1.923, 1.11, -5.104], [3.846, 4.442, -5.104], [1.923, 7.773, -5.104], [5.77, 1.11, -5.104], [-1.923, 5.552, -4.318], [-3.846, 8.883, -4.318], [0.0, 2.221, -4.318], [1.923, 5.552, -4.318], [0.0, 8.883, -4.318], [3.846, 2.221, -4.318], [5.77, 5.552, -4.318], [3.846, 8.883, -4.318], [7.693, 2.221, -4.318], [-1.923, 5.552, -1.963], [-3.846, 8.883, -1.963], [0.0, 2.221, -1.963], [1.923, 5.552, -1.963], [0.0, 8.883, -1.963], [3.846, 2.221, -1.963], [5.77, 5.552, -1.963], [3.846, 8.883, -1.963], [7.693, 2.221, -1.963], [0.0, 6.662, -1.178], [-1.923, 9.993, -1.178], [1.923, 3.331, -1.178], [3.846, 6.662, -1.178], [1.923, 9.993, -1.178], [5.77, 3.331, -1.178], [-3.846, 6.662, -1.178], [0.0, 0.0, -1.178], [-1.923, 3.331, -1.178], [0.0, 6.662, 1.178], [-1.923, 9.993, 1.178], [1.923, 3.331, 1.178], [3.846, 6.662, 1.178], [1.923, 9.993, 1.178], [5.77, 3.331, 1.178], [-3.846, 6.662, 1.178], [5.77, 9.993, 1.178], [-1.923, 3.331, 1.178], [1.923, 7.773, 1.963], [5.77, 1.11, 1.963], [3.846, 4.442, 1.963], [5.77, 7.773, 1.963], [9.616, 1.11, 1.963], [7.693, 4.442, 1.963], [-1.923, 7.773, 1.963], [1.923, 1.11, 1.963], [0.0, 4.442, 1.963], [1.923, 7.773, 4.318], [5.77, 1.11, 4.318], [3.846, 4.442, 4.318], [5.77, 7.773, 4.318], [9.616, 1.11, 4.318], [7.693, 4.442, 4.318], [-1.923, 7.773, 4.318], [1.923, 1.11, 4.318], [0.0, 4.442, 4.318], [3.846, 8.883, 5.104], [7.693, 2.221, 5.104], [5.77, 5.552, 5.104], [-3.846, 8.883, 5.104], [0.0, 2.221, 5.104], [-1.923, 5.552, 5.104], [0.0, 8.883, 5.104], [3.846, 2.221, 5.104], [1.923, 5.552, 5.104], [-3.902, 8.875, 7.399], [5.672, 5.588, 7.459], [7.696, 2.209, 7.443], [0.017, 2.206, 7.461], [3.842, 2.138, 7.468], [1.875, 5.535, 7.448], [-1.916, 5.585, 7.496], [3.801, 8.904, 7.481], [-0.046, 8.837, 7.528], [5.745, 3.331, 8.223], [-5.788, 9.986, 8.236], [-1.898, 3.354, 8.239], [7.64, 0.016, 8.272], [7.655, 6.678, 8.249], [-2.004, 9.912, 8.305], [1.96, 3.313, 8.22], [3.737, 6.695, 8.256], [0.015, 6.627, 8.41], [7.689, 2.989, 9.976], [6.127, 5.407, 9.924], [5.303, 7.734, 11.338], [0.659, -0.151, 10.487], [-4.063, 7.412, 10.547], [7.696, 0.616, 10.574], [-2.693, 9.735, 10.583], [-0.973, 5.741, 10.764], [-1.332, 3.406, 10.581], [0.761, 7.25, 10.646], [5.416, 3.086, 10.624], [2.276, 3.183, 10.54], [3.182, 6.827, 10.574], [3.861, 4.724, 11.474], [0.46, 2.167, 11.616], [2.701, 8.829, 11.836], [-2.102, 7.553, 11.769], [3.766, 1.818, 11.736], [9.074, 1.914, 12.074], [7.808, 4.877, 12.289], [-0.227, 9.629, 12.327], [1.278, 5.008, 12.557], [4.981, 9.921, 12.958], [4.776, 6.453, 14.178], [1.987, 1.48, 14.287], [4.83, 3.159, 14.25], [-3.863, 8.186, 14.296], [-1.03, 3.194, 14.379], [-1.079, 6.503, 14.416], [7.646, 1.454, 14.517], [1.921, 8.11, 14.549], [4.77, 9.809, 16.064], [7.662, 4.853, 15.75], [-1.038, 9.803, 15.728], [1.922, 4.764, 15.813], [0.449, 2.277, 16.752], [-2.455, 7.305, 16.886], [6.193, 2.252, 16.869], [3.35, 7.259, 16.846], [9.099, 2.327, 16.883], [6.219, 7.317, 16.738], [3.342, 2.342, 16.78], [0.424, 7.301, 16.832], [-0.992, 4.79, 17.606], [-3.85, 9.816, 17.565], [4.811, 4.813, 17.503], [1.822, 9.776, 17.642], [7.647, 3.226, 19.214], [4.776, 8.204, 19.225], [1.865, 3.196, 19.2], [-0.991, 8.206, 19.226], [10.527, 1.411, 19.258], [7.586, 6.392, 19.194], [4.725, 1.392, 19.196], [1.879, 6.384, 19.22], [1.862, 9.799, 20.88], [4.729, 4.76, 20.793], [-3.912, 9.798, 20.836], [-1.009, 4.788, 20.857], [9.054, 2.282, 21.66], [6.197, 7.325, 21.606], [3.294, 2.285, 21.614], [0.432, 7.237, 21.65], [6.204, 2.279, 21.585], [3.285, 7.365, 21.576], [0.411, 2.323, 21.623], [-2.45, 7.239, 21.533], [7.627, 4.739, 22.588], [4.74, 9.835, 22.62], [1.863, 4.762, 22.696], [-1.026, 9.808, 22.492]]}}, {"contact_face": "(110)", "contact_strains_percent": [3.8, -0.5], "area_angstrom2": 89.7, "formula": "Pb36Pd26Si97", "electron_barrier_eV": 0.7, "hole_barrier_eV": 0.42, "interface_energy_J_per_m2": 0.36, "depth_of_the_deepest_atom_whose_bonding_differs_from_the_bulks_angstrom": 3.9, "k_mesh": [4, 4, 1], "largest_force_eV_per_angstrom": 0.05, "relaxation_settled": true, "thickest_mixed_layer_angstrom": 0.7, "contact_atoms": 62, "contact_atoms_over_3.6_angstrom_from_the_semiconductors": 39, "structure_from_the_learned_potential": {"lattice_angstrom": [[-1.923, 9.993, 0.0], [-7.693, -6.662, 0.0], [-0.002, -2.21, 37.744]], "species": ["Pb", "Pb", "Pb", "Pb", "Pb", "Pb", "Pb", "Pb", "Pb", "Pd", "Pd", "Pd", "Pd", "Pd", "Si", "Si", "Si", "Si", "Si", "Si", "Si", "Pd", "Pd", "Si", "Si", "Si", "Si", "Si", "Si", "Si", "Si", "Si", "Si", "Si", "Si", "Si", "Si", "Si", "Si", "Si", "Si", "Si", "Si", "Si", "Si", "Si", "Si", "Si", "Si", "Si", "Si", "Si", "Si", "Si", "Si", "Si", "Si", "Si", "Si", "Si", "Si", "Si", "Si", "Si", "Si", "Si", "Si", "Si", "Si", "Si", "Si", "Si", "Si", "Si", "Si", "Si", "Si", "Si", "Si", "Si", "Si", "Si", "Si", "Si", "Si", "Si", "Si", "Si", "Si", "Si", "Si", "Si", "Si", "Si", "Si", "Si", "Si", "Si", "Si", "Si", "Si", "Si", "Si", "Si", "Si", "Si", "Si", "Pd", "Pd", "Si", "Si", "Si", "Si", "Si", "Pd", "Si", "Pd", "Pd", "Pd", "Pd", "Pb", "Pb", "Pb", "Pb", "Pb", "Pb", "Pb", "Pb", "Pb", "Pb", "Pb", "Pb", "Pd", "Pd", "Pd", "Pd", "Pd", "Pd", "Pb", "Pb", "Pb", "Pb", "Pb", "Pb", "Pb", "Pb", "Pb", "Pb", "Pb", "Pb", "Pd", "Pd", "Pd", "Pd", "Pd", "Pd", "Pb", "Pb", "Pb"], "cartesian_positions_angstrom": [[-6.964, 5.45, -14.235], [-5.76, -1.07, -14.302], [-3.157, 1.212, -14.261], [-3.841, 4.424, -14.069], [-9.041, -0.058, -14.244], [-9.522, 3.335, -14.075], [-6.43, 1.877, -12.764], [-2.978, -1.61, -12.392], [-7.68, -3.46, -12.244], [-5.49, 5.682, -11.653], [-2.263, 4.944, -11.591], [-1.477, 0.689, -11.539], [-1.814, 7.878, -11.637], [-5.695, -0.777, -11.331], [-8.055, -0.516, -10.698], [-5.387, -3.104, -10.654], [-3.882, 0.709, -10.568], [-2.272, 2.759, -10.534], [-3.57, 6.575, -10.545], [-6.866, 4.096, -10.564], [-9.07, 3.243, -10.466], [-4.631, 3.051, -10.748], [-6.93, 1.531, -10.065], [-5.728, -3.318, -8.307], [-7.771, -0.066, -8.295], [-5.781, 3.335, -8.39], [-3.829, 0.06, -8.281], [-1.911, 3.252, -8.253], [-3.829, 6.672, -8.219], [-9.559, 3.324, -8.174], [-3.838, 4.416, -7.495], [-5.812, 1.097, -7.514], [-3.84, -2.179, -7.492], [-7.676, -2.27, -7.493], [-7.644, 4.468, -7.45], [-1.916, 7.759, -7.426], [-1.9, 1.077, -7.425], [-7.693, -2.221, -5.104], [-1.923, 7.773, -5.104], [-5.77, 1.11, -5.104], [-7.693, 4.442, -5.104], [-1.923, 1.11, -5.104], [-3.846, 4.442, -5.104], [-3.846, -2.221, -5.104], [-5.77, -1.11, -4.318], [-7.693, 2.221, -4.318], [-3.846, 2.221, -4.318], [-5.77, 5.552, -4.318], [-7.693, -4.442, -4.318], [-1.923, 5.552, -4.318], [-1.923, -1.11, -4.318], [-5.77, -1.11, -1.963], [-7.693, 2.221, -1.963], [-3.846, 2.221, -1.963], [-5.77, 5.552, -1.963], [-7.693, -4.442, -1.963], [-1.923, 5.552, -1.963], [-1.923, -1.11, -1.963], [-3.846, 0.0, -1.178], [-5.77, 3.331, -1.178], [-1.923, 3.331, -1.178], [-3.846, 6.662, -1.178], [-5.77, -3.331, -1.178], [-7.693, 0.0, -1.178], [-1.923, 9.993, -1.178], [-3.846, 0.0, 1.178], [-5.77, 3.331, 1.178], [-1.923, 3.331, 1.178], [-3.846, 6.662, 1.178], [-5.77, -3.331, 1.178], [-7.693, 0.0, 1.178], [-1.923, 9.993, 1.178], [-1.923, 1.11, 1.963], [-3.846, 4.442, 1.963], [-7.693, -2.221, 1.963], [-1.923, 7.773, 1.963], [-3.846, -2.221, 1.963], [-5.77, 1.11, 1.963], [-7.693, 4.442, 1.963], [-1.923, 1.11, 4.318], [-3.846, 4.442, 4.318], [-7.693, -2.221, 4.318], [-1.923, 7.773, 4.318], [-3.846, -2.221, 4.318], [-5.77, 1.11, 4.318], [-7.693, 4.442, 4.318], [-7.693, -4.442, 5.104], [-1.923, 5.552, 5.104], [-5.77, -1.11, 5.104], [-7.693, 2.221, 5.104], [-1.923, -1.11, 5.104], [-3.846, 2.221, 5.104], [-5.77, 5.552, 5.104], [-1.944, -1.081, 7.422], [-5.725, -1.1, 7.45], [-5.729, 5.544, 7.446], [-1.976, 5.586, 7.444], [-7.702, 2.207, 7.464], [-7.735, -4.426, 7.525], [-3.862, 2.215, 7.538], [-7.694, -0.049, 8.191], [-5.736, -3.364, 8.219], [-1.943, 9.965, 8.245], [-5.8, 3.34, 8.296], [-3.872, 6.746, 8.332], [-1.966, 3.419, 8.347], [-3.78, 0.008, 8.422], [-5.313, -1.274, 9.958], [-3.771, 2.834, 10.212], [-3.063, -2.621, 10.441], [-5.248, -3.64, 10.526], [-2.202, 9.489, 10.538], [-7.809, -0.427, 10.52], [-1.894, 4.417, 10.586], [-2.615, 6.925, 10.736], [-6.258, 3.242, 10.625], [-2.785, -0.284, 10.705], [-7.32, -2.628, 11.454], [-8.115, 4.49, 11.527], [-7.997, 1.725, 11.522], [-5.295, 0.756, 11.9], [-1.321, 1.77, 12.036], [-4.38, 5.008, 12.112], [-5.664, -3.271, 13.862], [-1.939, 7.754, 13.877], [-3.131, -1.137, 13.89], [-1.155, 4.573, 14.008], [-7.156, 3.332, 14.053], [-3.743, 2.371, 14.258], [-4.462, 5.603, 15.499], [-0.602, 1.148, 15.367], [-6.352, 0.042, 15.311], [-1.532, 6.176, 16.412], [-7.324, 5.092, 16.4], [-3.468, 0.528, 16.36], [-3.492, 8.338, 16.369], [-7.307, -2.751, 16.351], [-5.517, 2.796, 16.437], [-8.336, 2.236, 17.128], [-4.469, -2.155, 17.129], [-2.463, 3.382, 17.183], [-1.814, 0.065, 18.751], [-7.593, -1.042, 18.706], [-5.69, 4.52, 18.77], [-3.227, 6.642, 18.753], [-7.061, -4.462, 18.763], [-5.119, 1.094, 18.702], [-4.394, -2.215, 20.36], [-2.535, 3.356, 20.394], [-8.343, 2.292, 20.344], [-3.471, 8.353, 21.166], [-7.378, -2.76, 21.104], [-5.375, 2.805, 21.126], [-3.448, 0.626, 21.09], [-1.58, 6.153, 21.114], [-7.319, 5.0, 21.169], [-0.589, 1.138, 22.13], [-6.378, 0.054, 21.785], [-4.427, 5.595, 22.094]]}, "structure_relaxed_in_r2scan": {"lattice_angstrom": [[-1.923, 9.993, 0.0], [-7.693, -6.662, 0.0], [0.018, -2.242, 37.676]], "species": ["Pb", "Pb", "Pb", "Pb", "Pb", "Pb", "Pb", "Pb", "Pb", "Pd", "Pd", "Pd", "Pd", "Pd", "Si", "Si", "Si", "Si", "Si", "Si", "Si", "Pd", "Pd", "Si", "Si", "Si", "Si", "Si", "Si", "Si", "Si", "Si", "Si", "Si", "Si", "Si", "Si", "Si", "Si", "Si", "Si", "Si", "Si", "Si", "Si", "Si", "Si", "Si", "Si", "Si", "Si", "Si", "Si", "Si", "Si", "Si", "Si", "Si", "Si", "Si", "Si", "Si", "Si", "Si", "Si", "Si", "Si", "Si", "Si", "Si", "Si", "Si", "Si", "Si", "Si", "Si", "Si", "Si", "Si", "Si", "Si", "Si", "Si", "Si", "Si", "Si", "Si", "Si", "Si", "Si", "Si", "Si", "Si", "Si", "Si", "Si", "Si", "Si", "Si", "Si", "Si", "Si", "Si", "Si", "Si", "Si", "Si", "Pd", "Pd", "Si", "Si", "Si", "Si", "Si", "Pd", "Si", "Pd", "Pd", "Pd", "Pd", "Pb", "Pb", "Pb", "Pb", "Pb", "Pb", "Pb", "Pb", "Pb", "Pb", "Pb", "Pb", "Pd", "Pd", "Pd", "Pd", "Pd", "Pd", "Pb", "Pb", "Pb", "Pb", "Pb", "Pb", "Pb", "Pb", "Pb", "Pb", "Pb", "Pb", "Pd", "Pd", "Pd", "Pd", "Pd", "Pd", "Pb", "Pb", "Pb"], "cartesian_positions_angstrom": [[-7.013, 5.492, -14.25], [-5.765, -1.119, -14.254], [-3.218, 1.213, -14.211], [-3.836, 4.475, -14.086], [-9.106, 0.021, -14.228], [-9.523, 3.36, -14.057], [-6.446, 1.874, -12.759], [-2.951, -1.617, -12.329], [-7.707, -3.491, -12.227], [-5.512, 5.659, -11.644], [-2.231, 4.947, -11.581], [-1.487, 0.694, -11.516], [-1.826, 7.874, -11.589], [-5.674, -0.766, -11.287], [-8.031, -0.522, -10.714], [-5.401, -3.096, -10.667], [-3.837, 0.713, -10.564], [-2.311, 2.772, -10.504], [-3.577, 6.536, -10.535], [-6.876, 4.088, -10.531], [-9.096, 3.271, -10.457], [-4.676, 3.01, -10.741], [-6.984, 1.551, -10.072], [-5.738, -3.326, -8.311], [-7.761, -0.057, -8.294], [-5.778, 3.321, -8.372], [-3.835, 0.051, -8.275], [-1.907, 3.262, -8.238], [-3.831, 6.664, -8.216], [-9.574, 3.329, -8.164], [-3.839, 4.411, -7.491], [-5.806, 1.093, -7.503], [-3.843, -2.188, -7.497], [-7.674, -2.264, -7.494], [-7.646, 4.46, -7.449], [-1.915, 7.758, -7.432], [-1.908, 1.081, -7.42], [-7.693, -2.221, -5.104], [-1.923, 7.773, -5.104], [-5.77, 1.11, -5.104], [-7.693, 4.442, -5.104], [-1.923, 1.11, -5.104], [-3.846, 4.442, -5.104], [-3.846, -2.221, -5.104], [-5.77, -1.11, -4.318], [-7.693, 2.221, -4.318], [-3.846, 2.221, -4.318], [-5.77, 5.552, -4.318], [-7.693, -4.442, -4.318], [-1.923, 5.552, -4.318], [-1.923, -1.11, -4.318], [-5.77, -1.11, -1.963], [-7.693, 2.221, -1.963], [-3.846, 2.221, -1.963], [-5.77, 5.552, -1.963], [-7.693, -4.442, -1.963], [-1.923, 5.552, -1.963], [-1.923, -1.11, -1.963], [-3.846, 0.0, -1.178], [-5.77, 3.331, -1.178], [-1.923, 3.331, -1.178], [-3.846, 6.662, -1.178], [-5.77, -3.331, -1.178], [-7.693, 0.0, -1.178], [-1.923, 9.993, -1.178], [-3.846, 0.0, 1.178], [-5.77, 3.331, 1.178], [-1.923, 3.331, 1.178], [-3.846, 6.662, 1.178], [-5.77, -3.331, 1.178], [-7.693, 0.0, 1.178], [-1.923, 9.993, 1.178], [-1.923, 1.11, 1.963], [-3.846, 4.442, 1.963], [-7.693, -2.221, 1.963], [-1.923, 7.773, 1.963], [-3.846, -2.221, 1.963], [-5.77, 1.11, 1.963], [-7.693, 4.442, 1.963], [-1.923, 1.11, 4.318], [-3.846, 4.442, 4.318], [-7.693, -2.221, 4.318], [-1.923, 7.773, 4.318], [-3.846, -2.221, 4.318], [-5.77, 1.11, 4.318], [-7.693, 4.442, 4.318], [-7.693, -4.442, 5.104], [-1.923, 5.552, 5.104], [-5.77, -1.11, 5.104], [-7.693, 2.221, 5.104], [-1.923, -1.11, 5.104], [-3.846, 2.221, 5.104], [-5.77, 5.552, 5.104], [-1.932, -1.104, 7.42], [-5.723, -1.083, 7.444], [-5.727, 5.54, 7.459], [-1.968, 5.575, 7.442], [-7.701, 2.198, 7.462], [-7.742, -4.432, 7.531], [-3.86, 2.213, 7.539], [-7.699, -0.049, 8.189], [-5.748, -3.357, 8.188], [-1.937, 9.959, 8.238], [-5.802, 3.331, 8.295], [-3.86, 6.73, 8.332], [-1.967, 3.411, 8.345], [-3.761, 0.005, 8.378], [-5.279, -1.263, 9.921], [-3.732, 2.841, 10.23], [-3.081, -2.614, 10.451], [-5.254, -3.622, 10.509], [-2.178, 9.479, 10.521], [-7.84, -0.44, 10.51], [-1.888, 4.438, 10.592], [-2.656, 6.931, 10.693], [-6.229, 3.249, 10.64], [-2.746, -0.278, 10.699], [-7.31, -2.665, 11.437], [-8.116, 4.49, 11.455], [-7.993, 1.72, 11.511], [-5.316, 0.715, 11.907], [-1.304, 1.754, 12.03], [-4.371, 5.0, 12.167], [-5.663, -3.208, 13.908], [-1.911, 7.771, 13.927], [-3.15, -1.124, 13.907], [-1.204, 4.561, 14.029], [-7.151, 3.375, 14.04], [-3.724, 2.345, 14.242], [-4.465, 5.628, 15.501], [-0.628, 1.139, 15.331], [-6.361, 0.068, 15.262], [-1.504, 6.198, 16.436], [-7.34, 5.097, 16.388], [-3.504, 0.508, 16.361], [-3.468, 8.353, 16.399], [-7.298, -2.729, 16.397], [-5.474, 2.81, 16.449], [-8.318, 2.274, 17.106], [-4.475, -2.134, 17.122], [-2.454, 3.394, 17.148], [-1.817, 0.089, 18.739], [-7.569, -1.038, 18.704], [-5.667, 4.547, 18.738], [-3.235, 6.652, 18.733], [-7.072, -4.474, 18.759], [-5.133, 1.087, 18.688], [-4.39, -2.216, 20.368], [-2.516, 3.36, 20.367], [-8.375, 2.298, 20.329], [-3.479, 8.371, 21.143], [-7.387, -2.778, 21.112], [-5.342, 2.817, 21.054], [-3.429, 0.631, 21.091], [-1.593, 6.16, 21.056], [-7.31, 4.973, 21.085], [-0.603, 1.129, 22.17], [-6.396, 0.084, 21.749], [-4.436, 5.565, 22.114]]}}, {"contact_face": "(100)", "contact_strains_percent": [-2.3, -3.9], "area_angstrom2": 76.9, "formula": "Pb32Pd24Si96", "electron_barrier_eV": 0.51, "hole_barrier_eV": 0.61, "interface_energy_J_per_m2": 0.54, "k_mesh": [4, 2, 1], "largest_force_eV_per_angstrom": 0.06, "relaxation_settled": true, "thickest_mixed_layer_angstrom": 0.0, "contact_atoms": 56, "contact_atoms_over_3.6_angstrom_from_the_semiconductors": 36, "structure_from_the_learned_potential": {"lattice_angstrom": [[0.0, 6.662, 0.0], [-11.539, 0.0, 0.0], [5.612, 0.103, 40.858]], "species": ["Pb", "Pb", "Pb", "Pb", "Pb", "Pb", "Pb", "Pb", "Pd", "Pd", "Pd", "Pd", "Pd", "Pd", "Si", "Si", "Si", "Si", "Si", "Si", "Si", "Si", "Si", "Si", "Si", "Si", "Si", "Si", "Si", "Si", "Si", "Si", "Si", "Si", "Si", "Si", "Si", "Si", "Si", "Si", "Si", "Si", "Si", "Si", "Si", "Si", "Si", "Si", "Si", "Si", "Si", "Si", "Si", "Si", "Si", "Si", "Si", "Si", "Si", "Si", "Si", "Si", "Si", "Si", "Si", "Si", "Si", "Si", "Si", "Si", "Si", "Si", "Si", "Si", "Si", "Si", "Si", "Si", "Si", "Si", "Si", "Si", "Si", "Si", "Si", "Si", "Si", "Si", "Si", "Si", "Si", "Si", "Si", "Si", "Si", "Si", "Si", "Si", "Si", "Si", "Si", "Si", "Si", "Si", "Si", "Si", "Si", "Si", "Si", "Si", "Pd", "Pd", "Pd", "Pd", "Pd", "Pd", "Pb", "Pb", "Pb", "Pb", "Pb", "Pb", "Pb", "Pb", "Pd", "Pd", "Pd", "Pd", "Pb", "Pb", "Pb", "Pb", "Pb", "Pb", "Pb", "Pb", "Pd", "Pd", "Pd", "Pd", "Pb", "Pb", "Pb", "Pb", "Pb", "Pb", "Pb", "Pb", "Pd", "Pd", "Pd", "Pd"], "cartesian_positions_angstrom": [[-3.696, 0.587, -15.776], [-0.725, 4.941, -15.753], [-6.536, 5.016, -15.655], [-9.441, 0.617, -15.529], [-0.836, 1.805, -14.604], [-6.545, 1.789, -14.548], [-9.415, 4.079, -14.046], [-3.764, 3.83, -14.01], [-2.142, 6.139, -13.679], [-4.8, 0.046, -13.091], [-10.907, 6.634, -13.005], [-6.687, 4.098, -12.964], [-7.952, 6.662, -12.892], [-0.572, 3.973, -12.894], [-3.873, 2.13, -11.614], [-7.69, 2.187, -11.538], [-11.425, 2.135, -11.506], [-1.882, 5.505, -11.398], [-9.557, 5.54, -11.283], [-5.83, 5.55, -11.248], [-1.918, 3.199, -10.737], [-5.734, 3.23, -10.664], [-3.81, 6.632, -10.672], [-9.563, 3.27, -10.609], [-11.539, 6.625, -10.554], [-7.677, 0.039, -10.44], [-1.911, 3.314, -8.332], [-5.767, 3.33, -8.284], [-3.844, 6.661, -8.279], [-9.603, 3.33, -8.251], [-11.535, 6.673, -8.207], [-7.696, 0.029, -8.128], [-3.831, 4.432, -7.496], [-0.001, 4.43, -7.48], [-1.931, 1.117, -7.469], [-7.682, 4.435, -7.46], [-5.745, 1.125, -7.452], [-9.628, 1.132, -7.43], [-5.77, 1.11, -5.104], [-7.693, 4.442, -5.104], [-1.923, 1.11, -5.104], [-3.846, 4.442, -5.104], [-9.616, 1.11, -5.104], [0.0, 4.442, -5.104], [-3.846, 2.221, -4.318], [-5.77, 5.552, -4.318], [0.0, 2.221, -4.318], [-1.923, 5.552, -4.318], [-7.693, 2.221, -4.318], [-9.616, 5.552, -4.318], [-3.846, 2.221, -1.963], [-5.77, 5.552, -1.963], [0.0, 2.221, -1.963], [-1.923, 5.552, -1.963], [-7.693, 2.221, -1.963], [-9.616, 5.552, -1.963], [-1.923, 3.331, -1.178], [-3.846, 6.662, -1.178], [-9.616, 3.331, -1.178], [0.0, 6.662, -1.178], [-5.77, 3.331, -1.178], [-7.693, 6.662, -1.178], [-1.923, 3.331, 1.178], [-3.846, 6.662, 1.178], [-9.616, 3.331, 1.178], [0.0, 6.662, 1.178], [-5.77, 3.331, 1.178], [-7.693, 6.662, 1.178], [0.0, 4.442, 1.963], [-1.923, 1.11, 1.963], [-7.693, 4.442, 1.963], [-9.616, 1.11, 1.963], [-3.846, 4.442, 1.963], [-5.77, 1.11, 1.963], [0.0, 4.442, 4.318], [-1.923, 1.11, 4.318], [-7.693, 4.442, 4.318], [-9.616, 1.11, 4.318], [-3.846, 4.442, 4.318], [-5.77, 1.11, 4.318], [-9.616, 5.552, 5.104], [0.0, 2.221, 5.104], [-5.77, 5.552, 5.104], [-7.693, 2.221, 5.104], [-1.923, 5.552, 5.104], [-3.846, 2.221, 5.104], [-9.632, 5.538, 7.444], [-0.031, 2.251, 7.464], [-1.952, 5.527, 7.467], [-7.672, 2.256, 7.466], [-5.761, 5.511, 7.461], [-3.847, 2.227, 7.488], [-0.02, 0.012, 8.14], [-7.695, 0.007, 8.108], [-9.626, 3.321, 8.246], [-3.865, 6.66, 8.234], [-1.942, 3.33, 8.362], [-5.748, 3.315, 8.373], [-0.057, 0.064, 10.463], [-7.629, 6.616, 10.412], [-9.564, 3.25, 10.603], [-3.942, 6.616, 10.6], [-1.988, 3.371, 10.785], [-5.692, 3.303, 10.806], [-11.472, 4.593, 11.388], [-9.575, 0.954, 11.343], [-7.661, 4.468, 11.34], [-2.006, 0.991, 11.464], [-5.85, 1.027, 11.526], [-3.845, 4.558, 11.746], [-0.063, 2.31, 12.061], [-7.873, -0.029, 12.885], [-9.47, 4.231, 12.951], [-11.187, 6.419, 13.085], [-2.433, 6.187, 13.361], [-5.15, 6.192, 13.368], [-3.788, 1.996, 14.188], [-6.748, 3.904, 14.181], [-0.86, 3.948, 14.352], [-9.561, 1.798, 14.424], [-0.956, 0.655, 15.612], [-9.545, 5.125, 15.639], [-6.637, 0.653, 15.553], [-3.828, 5.1, 15.69], [-11.027, 2.896, 16.88], [-5.224, 2.838, 16.844], [-8.096, 2.889, 16.883], [-2.376, 2.85, 16.865], [-9.577, 0.629, 17.99], [-3.798, 0.595, 17.974], [-0.924, 5.16, 17.974], [-6.668, 5.152, 17.928], [-0.928, 1.807, 19.239], [-6.669, 1.797, 19.21], [-9.569, 3.952, 19.197], [-3.803, 3.934, 19.232], [-2.362, 6.196, 20.386], [-8.119, 6.194, 20.358], [-11.008, 6.195, 20.408], [-5.229, 6.2, 20.387], [-0.932, 3.951, 21.587], [-6.662, 3.941, 21.533], [-3.798, 1.801, 21.558], [-9.574, 1.806, 21.509], [-3.793, 5.182, 22.917], [-9.566, 5.16, 22.809], [-0.919, 0.624, 22.785], [-6.686, 0.59, 22.75], [-5.24, 2.84, 23.882], [-10.994, 2.914, 23.922], [-2.366, 2.858, 23.925], [-8.143, 2.87, 23.832]]}, "structure_relaxed_in_r2scan": {"lattice_angstrom": [[0.0, 6.662, 0.0], [-11.539, 0.0, 0.0], [5.608, 0.113, 40.848]], "species": ["Pb", "Pb", "Pb", "Pb", "Pb", "Pb", "Pb", "Pb", "Pd", "Pd", "Pd", "Pd", "Pd", "Pd", "Si", "Si", "Si", "Si", "Si", "Si", "Si", "Si", "Si", "Si", "Si", "Si", "Si", "Si", "Si", "Si", "Si", "Si", "Si", "Si", "Si", "Si", "Si", "Si", "Si", "Si", "Si", "Si", "Si", "Si", "Si", "Si", "Si", "Si", "Si", "Si", "Si", "Si", "Si", "Si", "Si", "Si", "Si", "Si", "Si", "Si", "Si", "Si", "Si", "Si", "Si", "Si", "Si", "Si", "Si", "Si", "Si", "Si", "Si", "Si", "Si", "Si", "Si", "Si", "Si", "Si", "Si", "Si", "Si", "Si", "Si", "Si", "Si", "Si", "Si", "Si", "Si", "Si", "Si", "Si", "Si", "Si", "Si", "Si", "Si", "Si", "Si", "Si", "Si", "Si", "Si", "Si", "Si", "Si", "Si", "Si", "Pd", "Pd", "Pd", "Pd", "Pd", "Pd", "Pb", "Pb", "Pb", "Pb", "Pb", "Pb", "Pb", "Pb", "Pd", "Pd", "Pd", "Pd", "Pb", "Pb", "Pb", "Pb", "Pb", "Pb", "Pb", "Pb", "Pd", "Pd", "Pd", "Pd", "Pb", "Pb", "Pb", "Pb", "Pb", "Pb", "Pb", "Pb", "Pd", "Pd", "Pd", "Pd"], "cartesian_positions_angstrom": [[-3.722, 0.533, -15.745], [-0.664, 4.915, -15.716], [-6.582, 5.019, -15.564], [-9.444, 0.616, -15.518], [-0.872, 1.785, -14.616], [-6.552, 1.799, -14.581], [-9.42, 4.049, -13.984], [-3.767, 3.75, -14.072], [-2.168, 6.091, -13.708], [-4.769, 0.185, -13.009], [-10.92, 6.623, -13.012], [-6.67, 4.041, -12.875], [-7.926, 6.652, -12.916], [-0.623, 3.914, -12.85], [-3.863, 2.137, -11.554], [-7.685, 2.161, -11.5], [-11.413, 2.122, -11.454], [-1.862, 5.513, -11.402], [-9.55, 5.546, -11.273], [-5.825, 5.555, -11.233], [-1.915, 3.209, -10.742], [-5.726, 3.229, -10.653], [-3.795, 6.611, -10.673], [-9.551, 3.272, -10.614], [-11.528, 6.605, -10.54], [-7.676, 0.015, -10.433], [-1.91, 3.33, -8.332], [-5.772, 3.343, -8.28], [-3.854, 6.673, -8.279], [-9.603, 3.344, -8.25], [-11.54, 6.684, -8.196], [-7.703, 0.04, -8.119], [-3.834, 4.441, -7.504], [-0.001, 4.438, -7.482], [-1.937, 1.128, -7.476], [-7.686, 4.444, -7.46], [-5.752, 1.136, -7.454], [-9.633, 1.144, -7.431], [-5.77, 1.11, -5.104], [-7.693, 4.442, -5.104], [-1.923, 1.11, -5.104], [-3.846, 4.442, -5.104], [-9.616, 1.11, -5.104], [0.0, 4.442, -5.104], [-3.846, 2.221, -4.318], [-5.77, 5.552, -4.318], [0.0, 2.221, -4.318], [-1.923, 5.552, -4.318], [-7.693, 2.221, -4.318], [-9.616, 5.552, -4.318], [-3.846, 2.221, -1.963], [-5.77, 5.552, -1.963], [0.0, 2.221, -1.963], [-1.923, 5.552, -1.963], [-7.693, 2.221, -1.963], [-9.616, 5.552, -1.963], [-1.923, 3.331, -1.178], [-3.846, 6.662, -1.178], [-9.616, 3.331, -1.178], [0.0, 6.662, -1.178], [-5.77, 3.331, -1.178], [-7.693, 6.662, -1.178], [-1.923, 3.331, 1.178], [-3.846, 6.662, 1.178], [-9.616, 3.331, 1.178], [0.0, 6.662, 1.178], [-5.77, 3.331, 1.178], [-7.693, 6.662, 1.178], [0.0, 4.442, 1.963], [-1.923, 1.11, 1.963], [-7.693, 4.442, 1.963], [-9.616, 1.11, 1.963], [-3.846, 4.442, 1.963], [-5.77, 1.11, 1.963], [0.0, 4.442, 4.318], [-1.923, 1.11, 4.318], [-7.693, 4.442, 4.318], [-9.616, 1.11, 4.318], [-3.846, 4.442, 4.318], [-5.77, 1.11, 4.318], [-9.616, 5.552, 5.104], [0.0, 2.221, 5.104], [-5.77, 5.552, 5.104], [-7.693, 2.221, 5.104], [-1.923, 5.552, 5.104], [-3.846, 2.221, 5.104], [-9.636, 5.547, 7.447], [-0.032, 2.261, 7.464], [-1.943, 5.531, 7.468], [-7.677, 2.261, 7.466], [-5.763, 5.512, 7.463], [-3.846, 2.24, 7.491], [-0.02, 0.026, 8.154], [-7.697, 0.01, 8.102], [-9.632, 3.328, 8.245], [-3.861, 6.664, 8.208], [-1.939, 3.34, 8.368], [-5.755, 3.313, 8.372], [-0.07, 0.044, 10.492], [-7.641, 6.597, 10.413], [-9.554, 3.227, 10.596], [-3.952, 6.604, 10.57], [-1.996, 3.378, 10.791], [-5.698, 3.273, 10.806], [-11.47, 4.578, 11.402], [-9.563, 0.943, 11.316], [-7.657, 4.446, 11.308], [-2.051, 1.011, 11.423], [-5.85, 0.997, 11.498], [-3.868, 4.55, 11.708], [-0.062, 2.262, 12.006], [-7.9, -0.03, 12.909], [-9.466, 4.208, 12.898], [-11.062, 6.443, 13.11], [-2.331, 6.197, 13.354], [-5.125, 6.164, 13.344], [-3.781, 1.988, 14.109], [-6.736, 3.866, 14.149], [-0.85, 3.911, 14.346], [-9.542, 1.834, 14.456], [-0.956, 0.65, 15.603], [-9.512, 5.132, 15.592], [-6.619, 0.626, 15.522], [-3.826, 5.105, 15.641], [-11.05, 2.947, 16.894], [-5.217, 2.818, 16.816], [-8.088, 2.918, 16.883], [-2.396, 2.837, 16.815], [-9.577, 0.656, 17.956], [-3.804, 0.59, 17.968], [-0.925, 5.18, 17.96], [-6.642, 5.156, 17.904], [-0.932, 1.815, 19.244], [-6.66, 1.773, 19.214], [-9.569, 3.963, 19.21], [-3.796, 3.938, 19.21], [-2.354, 6.188, 20.351], [-8.127, 6.184, 20.35], [-11.006, 6.203, 20.426], [-5.216, 6.181, 20.385], [-0.92, 3.963, 21.612], [-6.65, 3.941, 21.52], [-3.798, 1.802, 21.542], [-9.57, 1.798, 21.532], [-3.776, 5.182, 22.97], [-9.561, 5.165, 22.806], [-0.938, 0.621, 22.782], [-6.666, 0.568, 22.742], [-5.262, 2.818, 23.875], [-10.952, 2.928, 23.95], [-2.364, 2.877, 23.907], [-8.144, 2.863, 23.83]]}}, {"contact_face": "(301)", "contact_strains_percent": [1.1, -3.9], "area_angstrom2": 64.1, "formula": "Pb23Pd15Si81", "electron_barrier_eV": 0.71, "hole_barrier_eV": 0.41, "interface_energy_J_per_m2": 0.58, "rough_electron_barriers_at_the_semiconductors_upper_and_lower_faces_from_the_field_in_its_middle_eV": [0.64, 0.78], "k_mesh": [4, 4, 1], "largest_force_eV_per_angstrom": 0.102, "relaxation_settled": true, "thickest_mixed_layer_angstrom": 0.0, "contact_atoms": 38, "contact_atoms_over_3.6_angstrom_from_the_semiconductors": 23, "structure_from_the_learned_potential": {"lattice_angstrom": [[0.0, 6.662, 0.0], [-9.616, -3.331, 0.0], [-0.818, 1.445, 38.991]], "species": ["Pd", "Pb", "Pb", "Pd", "Pb", "Pb", "Pb", "Pd", "Pb", "Pd", "Pd", "Si", "Si", "Si", "Si", "Si", "Si", "Si", "Si", "Si", "Si", "Si", "Si", "Si", "Si", "Si", "Si", "Si", "Si", "Si", "Si", "Si", "Si", "Si", "Si", "Si", "Si", "Si", "Si", "Si", "Si", "Si", "Si", "Si", "Si", "Si", "Si", "Si", "Si", "Si", "Si", "Si", "Si", "Si", "Si", "Si", "Si", "Si", "Si", "Si", "Si", "Si", "Si", "Si", "Si", "Si", "Si", "Si", "Si", "Si", "Si", "Si", "Si", "Si", "Si", "Si", "Si", "Si", "Si", "Si", "Si", "Si", "Si", "Si", "Si", "Si", "Si", "Si", "Si", "Si", "Si", "Si", "Pd", "Pd", "Pb", "Pd", "Pb", "Pd", "Pb", "Pb", "Pb", "Pd", "Pb", "Pb", "Pd", "Pb", "Pb", "Pd", "Pb", "Pb", "Pd", "Pb", "Pb", "Pd", "Pb", "Pb", "Pd", "Pb", "Pb"], "cartesian_positions_angstrom": [[-2.642, 2.88, -16.587], [-0.856, 0.534, -16.321], [-7.272, -1.708, -16.227], [-5.452, 2.781, -15.735], [-0.367, 3.704, -14.79], [-3.795, 4.941, -14.72], [-3.205, 1.722, -13.989], [-8.222, 2.489, -13.904], [-6.22, 0.68, -13.932], [-1.4, -0.422, -13.771], [-6.524, -2.019, -13.531], [-9.154, -2.019, -13.445], [-7.761, 2.264, -11.555], [-1.877, 5.613, -11.518], [-5.808, -1.09, -11.431], [-3.826, 2.229, -11.369], [-9.571, -1.152, -11.296], [-5.807, 3.328, -10.701], [-1.9, 3.38, -10.669], [-3.832, -0.018, -10.648], [-7.684, 0.06, -10.595], [-0.004, 6.635, -10.505], [-5.768, 3.327, -8.299], [-1.913, 3.34, -8.286], [-3.845, -0.009, -8.276], [-7.686, 0.026, -8.239], [-9.603, 3.323, -8.178], [-3.846, 4.434, -7.479], [-1.927, 1.116, -7.47], [-5.755, 1.118, -7.464], [-7.672, -2.209, -7.464], [0.0, 4.432, -7.44], [-7.693, -2.221, -5.104], [-3.846, 4.442, -5.104], [-5.77, 1.11, -5.104], [0.0, 4.442, -5.104], [-1.923, 1.11, -5.104], [-5.77, -1.11, -4.318], [-1.923, 5.552, -4.318], [-3.846, 2.221, -4.318], [-7.693, 2.221, -4.318], [0.0, 2.221, -4.318], [-5.77, -1.11, -1.963], [-1.923, 5.552, -1.963], [-3.846, 2.221, -1.963], [-7.693, 2.221, -1.963], [0.0, 2.221, -1.963], [-3.846, 0.0, -1.178], [0.0, 6.662, -1.178], [-1.923, 3.331, -1.178], [-5.77, 3.331, -1.178], [-7.693, 0.0, -1.178], [-3.846, 0.0, 1.178], [0.0, 6.662, 1.178], [-1.923, 3.331, 1.178], [-5.77, 3.331, 1.178], [-7.693, 0.0, 1.178], [-1.923, 1.11, 1.963], [-7.693, -2.221, 1.963], [0.0, 4.442, 1.963], [-3.846, 4.442, 1.963], [-5.77, 1.11, 1.963], [-1.923, 1.11, 4.318], [-7.693, -2.221, 4.318], [0.0, 4.442, 4.318], [-3.846, 4.442, 4.318], [-5.77, 1.11, 4.318], [0.0, 2.221, 5.104], [-5.77, -1.11, 5.104], [-7.693, 2.221, 5.104], [-1.923, 5.552, 5.104], [-3.846, 2.221, 5.104], [-1.928, 5.563, 7.437], [-5.797, -1.131, 7.46], [-3.869, 2.204, 7.471], [-9.614, -1.116, 7.473], [-7.675, 2.22, 7.475], [-1.94, 3.346, 8.177], [-3.873, -0.039, 8.224], [-9.613, 3.31, 8.252], [-7.698, 0.007, 8.274], [-5.761, 3.335, 8.313], [-1.927, 3.453, 10.508], [-3.886, -0.055, 10.578], [-9.565, 3.287, 10.621], [-7.678, 0.021, 10.646], [-5.747, 3.385, 10.72], [-1.946, 1.192, 10.941], [-7.709, -2.193, 11.435], [-5.742, 1.123, 11.428], [-9.625, 1.044, 11.538], [-3.787, 4.435, 11.65], [-1.736, 5.994, 12.39], [-5.292, 2.653, 13.236], [-2.334, 2.047, 13.532], [-0.328, 4.026, 13.876], [-8.196, -1.479, 14.057], [-3.421, 4.553, 14.067], [-5.285, -0.141, 14.054], [-7.644, 2.024, 14.92], [-1.327, -0.399, 15.316], [-5.939, 4.227, 15.748], [-4.182, 2.041, 16.266], [-0.89, 3.031, 16.498], [-8.686, -2.564, 16.789], [-6.983, -0.137, 17.325], [-3.767, 5.315, 17.327], [-1.913, 0.845, 17.992], [-0.087, 5.282, 18.565], [-6.525, 3.133, 18.476], [-4.734, 0.862, 18.998], [-2.937, 3.127, 19.566], [-9.265, -1.404, 19.585], [-7.463, 0.896, 20.118], [-5.667, -1.383, 20.633], [-2.509, -0.243, 20.648], [-0.713, 4.202, 21.278], [-8.532, 3.063, 21.889], [-5.252, 1.89, 21.818]]}, "structure_relaxed_in_r2scan": {"lattice_angstrom": [[0.0, 6.662, 0.0], [-9.616, -3.331, 0.0], [-0.905, 1.499, 39.036]], "species": ["Pd", "Pb", "Pb", "Pd", "Pb", "Pb", "Pb", "Pd", "Pb", "Pd", "Pd", "Si", "Si", "Si", "Si", "Si", "Si", "Si", "Si", "Si", "Si", "Si", "Si", "Si", "Si", "Si", "Si", "Si", "Si", "Si", "Si", "Si", "Si", "Si", "Si", "Si", "Si", "Si", "Si", "Si", "Si", "Si", "Si", "Si", "Si", "Si", "Si", "Si", "Si", "Si", "Si", "Si", "Si", "Si", "Si", "Si", "Si", "Si", "Si", "Si", "Si", "Si", "Si", "Si", "Si", "Si", "Si", "Si", "Si", "Si", "Si", "Si", "Si", "Si", "Si", "Si", "Si", "Si", "Si", "Si", "Si", "Si", "Si", "Si", "Si", "Si", "Si", "Si", "Si", "Si", "Si", "Si", "Pd", "Pd", "Pb", "Pd", "Pb", "Pd", "Pb", "Pb", "Pb", "Pd", "Pb", "Pb", "Pd", "Pb", "Pb", "Pd", "Pb", "Pb", "Pd", "Pb", "Pb", "Pd", "Pb", "Pb", "Pd", "Pb", "Pb"], "cartesian_positions_angstrom": [[-2.577, 2.801, -16.569], [-0.723, 0.501, -16.307], [-7.173, -1.638, -16.245], [-5.441, 2.777, -15.722], [-0.372, 3.707, -14.826], [-3.768, 4.875, -14.61], [-3.164, 1.74, -13.95], [-8.219, 2.493, -13.834], [-6.173, 0.71, -13.93], [-1.381, -0.424, -13.762], [-6.575, -1.976, -13.528], [-9.171, -1.97, -13.449], [-7.784, 2.257, -11.484], [-1.897, 5.631, -11.491], [-5.838, -1.09, -11.403], [-3.857, 2.233, -11.335], [-9.595, -1.154, -11.276], [-5.829, 3.327, -10.676], [-1.915, 3.391, -10.677], [-3.856, -0.02, -10.648], [-7.713, 0.048, -10.578], [-0.028, 6.64, -10.478], [-5.775, 3.327, -8.28], [-1.919, 3.346, -8.288], [-3.854, -0.011, -8.273], [-7.698, 0.023, -8.224], [-9.617, 3.323, -8.159], [-3.848, 4.434, -7.479], [-1.939, 1.121, -7.471], [-5.764, 1.113, -7.465], [-7.681, -2.215, -7.459], [-0.01, 4.43, -7.438], [-7.693, -2.221, -5.104], [-3.846, 4.442, -5.104], [-5.77, 1.11, -5.104], [0.0, 4.442, -5.104], [-1.923, 1.11, -5.104], [-5.77, -1.11, -4.318], [-1.923, 5.552, -4.318], [-3.846, 2.221, -4.318], [-7.693, 2.221, -4.318], [0.0, 2.221, -4.318], [-5.77, -1.11, -1.963], [-1.923, 5.552, -1.963], [-3.846, 2.221, -1.963], [-7.693, 2.221, -1.963], [0.0, 2.221, -1.963], [-3.846, 0.0, -1.178], [0.0, 6.662, -1.178], [-1.923, 3.331, -1.178], [-5.77, 3.331, -1.178], [-7.693, 0.0, -1.178], [-3.846, 0.0, 1.178], [0.0, 6.662, 1.178], [-1.923, 3.331, 1.178], [-5.77, 3.331, 1.178], [-7.693, 0.0, 1.178], [-1.923, 1.11, 1.963], [-7.693, -2.221, 1.963], [0.0, 4.442, 1.963], [-3.846, 4.442, 1.963], [-5.77, 1.11, 1.963], [-1.923, 1.11, 4.318], [-7.693, -2.221, 4.318], [0.0, 4.442, 4.318], [-3.846, 4.442, 4.318], [-5.77, 1.11, 4.318], [0.0, 2.221, 5.104], [-5.77, -1.11, 5.104], [-7.693, 2.221, 5.104], [-1.923, 5.552, 5.104], [-3.846, 2.221, 5.104], [-1.937, 5.557, 7.438], [-5.814, -1.122, 7.455], [-3.872, 2.223, 7.46], [-9.616, -1.119, 7.473], [-7.686, 2.222, 7.473], [-1.935, 3.335, 8.179], [-3.886, -0.023, 8.172], [-9.624, 3.304, 8.244], [-7.71, 0.015, 8.285], [-5.772, 3.34, 8.3], [-1.91, 3.412, 10.516], [-3.91, -0.008, 10.506], [-9.538, 3.304, 10.616], [-7.706, 0.062, 10.663], [-5.707, 3.392, 10.712], [-1.955, 1.135, 10.978], [-7.665, -2.173, 11.362], [-5.743, 1.127, 11.398], [-9.652, 1.064, 11.546], [-3.769, 4.501, 11.49], [-1.253, 6.297, 12.693], [-5.252, 2.567, 13.248], [-2.36, 2.08, 13.592], [-0.275, 3.999, 13.906], [-8.216, -1.606, 14.018], [-3.357, 4.617, 13.813], [-5.267, -0.184, 14.061], [-7.586, 2.015, 14.893], [-1.292, -0.459, 15.483], [-5.82, 4.188, 15.647], [-4.235, 1.889, 16.324], [-0.941, 2.957, 16.496], [-8.628, -2.563, 16.792], [-6.968, -0.162, 17.295], [-3.792, 5.225, 17.425], [-2.019, 0.816, 18.021], [-0.067, 5.303, 18.582], [-6.547, 3.136, 18.524], [-4.81, 0.848, 19.023], [-2.984, 3.074, 19.718], [-9.262, -1.377, 19.516], [-7.45, 0.916, 20.194], [-5.67, -1.388, 20.677], [-2.541, -0.27, 20.728], [-0.691, 4.226, 21.306], [-8.549, 3.118, 21.899], [-5.246, 1.879, 21.941]]}}], "notes_on_the_results": {"notes": ["the search could add or remove atoms at the chemical potentials given, as if from a reservoir, and the interface energy includes what that gained; had the two crystals been their only source, with pure elements left over, the same cells would give 0.71 J/m², or less if those elements reacted in turn"]}, "run_times": ["structure search with the learned potential PET-MAD, 5 runs (119 to 210 atoms): 740 to 1,278 s each on 16 vCPUs (AMD EPYC).", "r²SCAN relaxation in our DFT code, 4 runs (119 to 210 atoms): 126 to 468 s each on 16 vCPUs (AMD EPYC, Intel Xeon).", "r²SCAN single point in our DFT code (210 atoms): 610 s on 60 vCPUs (AMD EPYC).", "r²SCAN single point in our DFT code, 3 runs (119 to 159 atoms): 93 to 583 s each on 16 vCPUs (AMD EPYC, Intel Xeon)."]}